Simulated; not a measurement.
{"formula": "MgZr3N4", "space_group": "I4/mmm", "property": "orbital make-up of the electronic states", "method": {"name": "r²SCAN, with Löwdin's projections of the states", "program": "our DFT code", "known_error": "In our tests on 61 crystals, our DFT code and VASP agreed within 0.05 eV on a centre and 1 point on a share nine times in ten, but another choice of orbitals often changes a share by 10 to 60% of itself, and typically moves a centre by 0.1 eV, or by 0.3 for an early metal's d and 0.7 for a metal's p."}, "notes": ["Our DFT code projects the states on free atoms' orbitals, made orthogonal by Löwdin's method, and our own script averages over energy, so counts and shares are approximate.", "A shell's centre is the mean energy of the middle 80% of its filled states, over all its element's atoms, and its marks are the means around their 10% and 90% points. Its count includes its share of the bonds, so a formally empty shell has one too.", "What a shell has below the lowest energy that is counted, as in the 2s bands of N, O and F, is left out, so its count can be short.", "Energies are from the Fermi level, and states are counted down to −12 eV. A shell may have gaps between its marks, so its centre is a mean and needn't be a level. Weight in a distant band can pull a mark far out, and the centre too.", "Densities of states are of both spins, and are converged to about 5%, except beside narrow peaks and in dips. Those at the Fermi level are averaged over about 0.1 eV, so beside a steep edge they take in its tail.", "The rest of the states lies in shells that aren't named, such as most elements' outer s, or in no orbital, as between the atoms. Most metals' empty p shells aren't projected on, so their neighbours' counts and shares take in part of that weight."], "caution": "The crystal's structure or ground state is in some doubt; see the notes after the results.", "structure": {"cell": {"a": 4.53, "c": 9.102}, "sites": [["Mg", "2a", 0, 0, 0], ["Zr", "2b", 0, 0, 0.5], ["Zr", "4d", 0, 0.5, 0.25], ["N", "4c", 0, 0.5, 0], ["N", "4e", 0, 0, 0.2465]], "relaxed_in": "r²SCAN", "starting_structure": "a calculated one from the Alexandria database"}, "values": {"filled_shells": {"Zr 4d": {"electrons_per_atom": 2.4, "centre_eV": -4.3, "lower_mark_eV": -6.5, "upper_mark_eV": -0.6}, "N 2p": {"electrons_per_atom": 4.3, "centre_eV": -4.65, "lower_mark_eV": -6.3, "upper_mark_eV": -3.1}}, "states_at_the_fermi_level_per_eV_per_atom": 0.22, "mean_states_per_eV_per_atom_in_ranges_from_the_fermi_level": {"−1.5 to 0 eV": 0.15, "−0.3 to 0 eV": 0.21, "0 to 0.3 eV": 0.23, "0 to 1.5 eV": 0.23}, "shares_at_the_fermi_level_percent": {"Zr 4d": 76, "N 2p": 20, "the rest": 4}, "states_at_the_fermi_level_per_eV_per_atom_of_its_element": {"Zr 4d": 0.45, "N 2p": 0.091}}, "ground_state": {"method": "r²SCAN", "program": "our DFT code", "energy_above_hull_meV_per_atom": 14, "magnetic_order": "none"}, "notes_on_the_results": {"notes": ["Within 1.5 eV of the Fermi level the density of states, per eV and atom and averaged over about 0.1 eV, is highest (0.37) at the upper end of that range. Within 1.5 eV of the Fermi level it is lowest (0.074) at the lower end of that range.", "The remaining notes are on the crystal's structure and ground state.", "The crystal lies 14 meV per atom above another structure of this formula, one from our own calculations in space group Pm-3m."]}, "run_times": {"this_property": ["Our DFT code, r²SCAN single point with density of states (8 atoms, 9×9×9 k-mesh, 16×16×16 k-mesh for the density of states): 10 s on 16 vCPUs (AMD EPYC)."]}}